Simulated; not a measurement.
{"formula": "Rb3I2Br", "space_group": "Immm", "property": "effective masses", "method": {"name": "r²SCAN+rVV10 without spin–orbit coupling or phonons, as the bare bands' conductivity masses, averaged over each edge's carriers at 300 K", "program": "The DFT code and BoltzTraP2 26.3.1", "known_error": "In our tests against HSE06 with spin–orbit coupling, r²SCAN's mean masses were 8% off for the electrons of 12 semiconductors and 13% off for the holes of nine, which were mostly too light."}, "notes": ["A carrier's mass is the harmonic mean over directions.", "The distance to the next band is the least at one k-point, among the states within 0.1 eV of the edge.", "Spin–orbit coupling on its heavy atoms can change the masses markedly.", "The remaining notes are on the crystal's structure and ground state.", "The gap of a halide in r²SCAN+rVV10 is typically 25 to 35% too narrow, by our tests.", "With spin–orbit coupling a gap in r²SCAN+rVV10 is usually too narrow, so it needn't be nearer the real one than the gap without."], "values": {"electron_mass_mₑ": 0.36, "electron_masses_by_direction_mₑ": {"along c": 0.36, "along b": 0.36, "along a": 0.37}, "electron_density_of_states_mass_mₑ": 0.35, "effective_density_of_conduction_states_at_300_K_per_cm3": 5.3e+18, "conduction_bottom_at": "Γ", "distance_to_the_next_conduction_band_eV": 1.54, "hole_mass_mₑ": 2.4, "hole_masses_by_direction_mₑ": {"along a": 1.5, "along b": 3.0, "along c": 4.5}, "hole_density_of_states_mass_mₑ": 2.8, "effective_density_of_valence_states_at_300_K_per_cm3": 1.2e+20, "valence_top_at": "Γ", "distance_to_the_next_valence_band_eV": 0.0}, "structure": {"cell": {"a": 5.043, "b": 7.172, "c": 15.189}, "sites": [["Rb", "2a", 0, 0, 0], ["Rb", "4i", 0, 0, 0.3448], ["I", "4j", 0.5, 0, 0.1703], ["Br", "2d", 0.5, 0, 0.5]], "relaxed_in": "r²SCAN+rVV10", "starting_structure": "a calculated one from the Materials Project"}, "ground_state": {"method": "r²SCAN+rVV10", "program": "dft", "energy_above_hull_meV_per_atom": 8, "magnetic_order": "none"}, "run_times": {"this_property": ["r²SCAN+rVV10 single point with band energies, 2 runs (6 atoms, 48 k-points): 12 s (bands at 59 k-points) and 25 s (bands at 42 k-points) on 4 vCPUs (Intel Xeon).", "r²SCAN+rVV10 single point with band energies, 4 runs (6 atoms, 48 k-points): from 9 s (bands at 199 k-points) to 15 s (bands at 320 k-points) on 16 vCPUs (Intel Xeon), summing to 46 s.", "BoltzTraP2, band interpolation and Boltzmann transport (6 atoms, 6 bands, 431 irreducible k-points): 12 s on 4 vCPUs (AMD EPYC).", "Together these used 16 vCPU-minutes."]}}